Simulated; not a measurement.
{"film": "HfSi", "face": "HfSi(210)", "precursor": "HfBr4", "co_reactants": ["SiH4"], "about": "A calculated cycle of thermal atomic layer deposition (ALD), in growth on one face of the film itself, so it says nothing of nucleation on another material. Its values are calculated, and use a measurement only where they say so. The precursor and the process may never have been tried, and volatility wasn't calculated. * marks an adsorbed species, (g) a gas and (s) a solid. Formulas show which atoms are joined, and no multiple bonds.", "caveat": "In rev-vdW-DF2's tests of this slab with Cl, CO and an adatom, a finer k-mesh than the energies' moved an energy of adsorption by up to 0.004 eV (0.2%), a wider cell (where the site was the same) by 0.009 eV (0.5%), and more held layers by 0.07 eV (4.1%), where the percentages are of those energies' mean size.", "series": ["Thermal ALD on HfSi(210) with SiH4, in which the metal's precursor changes", "Thermal ALD on HfSi(210) from HfBr4, in which the co-reactant changes", "Thermal ALD from HfBr4 and SiH4, in which the film or its face changes"], "conditions": "HfBr4 at 10 Pa for 2 s, then SiH4 at 100 Pa for 10 s, each followed by 5 s in vacuum.", "method": {"slab": "The slab was cut from the crystal at rev-vdW-DF2's lattice (a = 6.878, b = 3.778, c = 5.234 Å), and is 6.0 Å thick, with its lowest 42% of atoms held and Si outermost. In rev-vdW-DF2 it had the lowest surface energy of 39 endings of 9 low-index faces that aren't polar, each in its smallest cell, at chemical potentials midway between those of the film's equilibria with its two neighbouring solids.", "dft": "Plane-wave PAW DFT in our DFT code. Each adsorbed fragment and each step was calculated alone on a slab about 11 to 14 Å wide. Learned potentials proposed poses and paths, and rev-vdW-DF2 gave the structures and the adsorbates' harmonic vibrations. r²SCAN+rVV10, optB88-vdW and RPBE are single points on those. optB88-vdW is close kin to rev-vdW-DF2, so their agreement shows little. RPBE has no dispersion, and can leave a molecule unbound on those structures, which acts as a false barrier to its landing, so its kinetics means little for bulky precursors.", "network": "The steps were listed by rule: the loss of each ligand, the scissions of small fragments, chosen transfers of H and of ligands, and the ways to volatile products. A step outside that list may be faster. A metal complex or silane that any of our cycles doses is taken only in the pose in which it lands, even where a step makes it on the face. Some have a form that is lower by 0.2 to about 2 eV, so such a step can be far too slow.", "rates": "Harmonic transition-state theory, on the adsorbates' own modes less a saddle's lowest, with those under 50 cm⁻¹ raised to that, and ideal gases with their full entropy. There's no tunnelling, and equivalent paths count once. Diffusion and a molecule's landing in its adsorbed state are assumed to have no barrier. An atom joins or leaves a solid, with no barrier, as a bare adatom. On a flat face a lone one usually lies well above the solid, so the last ligand may leave more easily at a real step or island. A metal atom can also do so with one of the face's O, as at a kink, and in a further run with one halogen. Either can give etching, which may or may not be real. Where DFT's layers of a compound film's own elements, or of Al or Zn, gather into islands, atoms also pass straight between those and the solids, which can speed etching as well as growth, though a step's values are a lone adatom's. Other atoms first have to leave theirs.", "simulation": "Our own mean-field rate equations, with 15 sites a nm² and nothing fitted to measurements, ran from the clean face for up to 100 cycles. Residues can go on building up for thousands, so even a growth that isn't marked as still changing may later fall, or stop. By-products never return, one with a metal, Si or B but no C or H leaves no faster than its vapour pressure in that functional allows (where it isn't also a reactant, and the calculated solids and 100 Pa of O2 can make it up; RPBE's is often many powers of ten above the others', and can give false etching), and the face keeps its structure. In a cycle, residues stay on top and block the face, and a solid that their chemical potentials favour is only noted. The precursor was also run by itself, on the steps that all its cycles on this face share, and once more with its metal's carbides, nitrides, oxides and phosphides free to grow and one atomic layer of the film within reach. Any carbon of its own can also become graphite, with no barrier, in a third such run, and in no other. In those three its own O, and its N except on a nitride, are crowded as its other fragments are. No other solid has a surface of its own, so the model can miss the growth of an oxide that ends a real window. The cycles ended sooner only where they repeated exactly, or were very slow to integrate. Any others are marked as still changing if their deposit varied by over 5% plus 0.005 atoms a nm² in the last 30, unless they swing. A swing's mean can depend on the time steps. The metal and each calculated compound of the film's two elements can grow, with no barrier to nucleation or to mixing, though a bare metal atom reaches a compound only through its pure solid, and one atomic layer of the earlier film can react in each cycle, or in the whole of a reactant's run by itself. Many windows rest on that depth. Si or B that nothing takes up stays adsorbed, so its dose limits itself by assumption. Bare foreign adatoms that are under 1e-20 a site name no solid, unless the face also holds islands of them, or bare carbon chains.", "crowding": "A fragment's binding weakens as in DFT's layers of it, or of one with the same two or more atoms other than H, and steeply beyond the densest, which a small cell can make too sharp for a large ligand. Any other, and NH3, is raised by the layer's spreading pressure times its van der Waals footprint, and if it's volatile by at most its binding. Any attraction in DFT's layers is left out, unless single atoms gather into islands. A gas with a calculated vapour pressure counts as volatile above 1e-4 Pa, a sharp switch that can itself start or stop the growth. Only this cycle's own layers lend their curves, so another cycle on this face may crowd the same fragment differently. A molecule that may lie on top of the layer takes almost no room, so one that evaporates slowly can pile up past a layer. A metal complex's saddle is raised as its reactants are, and any other by the mean of its two sides. There are no hydrogen bonds between unlike species, so NH3 and H2O are hindered too much. In 5678 of our rev-vdW-DF2 calculations of a fragment or a saddle in a layer of another, made after this rule was chosen, the mean rise was 0.52 eV, and 0.80 eV by this rule, whose mean error was 0.50 eV (77% of the rises' mean size). 40% of those layers were of O, CO, Cl or F, and 75% on pure metals. A full layer can jam, since a step's products need their whole size in it, which can give a false lack of growth. Growth can be very sensitive to those sizes: making one residue 7% smaller cut one cycle's a hundredfold, and giving fragments that differ only in H their own sizes, in place of one, moved some onsets by over 200 K, in several functionals alike. The model also assumes that H crowds only H, that bare metal atoms crowd only each other, that a co-reactant's own O, N, halogen, Si, B, Al or Zn species crowd only each other (but for O beside a halide or oxide precursor), and that all the rest crowd each other. In DFT's layers those groups do crowd each other. The assumption stands in for a real layer's defects and for reactions on top of it, so the groups' amounts can add up to more than a real face holds. One further run has a single group."}, "checks_against_measurements": ["This model missed our pass mark against published processes (70% of each outcome right, and temperatures within 50 K, better than guessing their median and 75% in order). So did an earlier version, whose cases guided its changes. It ran at its own doses, on flat faces, and is fitted to no case, but wasn't built blind to any. Growth counted, self-limited or not, at any temperature that the paper tried, unless one foreign solid stayed favoured. The figures are rev-vdW-DF2's. Its new cases are too few for a pass. Of 6 processes that grew the metal, it grew it in 3, but all of those are just old cases with one more dose. In 6 that grew an oxide or a nitride, it grew no metal, but nothing else either. For 7 precursors, its temperatures of decomposition were a mean 219 K from the published ones (42% of the absolute temperature; +162 K with its sign), or 120 K (23%; +40 K) if their carbon can become graphite, against 85 K for guessing their median. Many of the published ones are only upper bounds, and one is disputed. On the old cases, which are no test of the changes, it grew the metal in 19 of the 24 that did (RPBE in 4, and rev-vdW-DF2 in 2 if every adsorbate crowds every other), and wrongly in 3 of the 11 that didn't. It was off by 78 K (16%; +58 K) in 18 lowest reported temperatures of growth, against 47 K for guessing, and by 267 K (50%; +255 K) in 8 of decomposition, or 126 K (24%; +37 K) with graphite, against 86 K. Temperatures outside 50 to 650 °C count as those ends, and without graphite 9 of the 15 precursors didn't decompose below 650 °C. Most of the processes that grew the metal burn the ligands of Ru, Rh or Ir, and none confirms the model's growth from a chloride, or of a silicide or an aluminide.", "The model also missed our pass mark on published processes for Co, Cu, Ni, Pt, W and four nitrides, with no silicide or aluminide among them. They were listed beforehand, but the model was then changed after runs on closely related cycles, and a few weren't calculated. In rev-vdW-DF2 it grew the metal in 13 of 15 that did (7 if every adsorbate crowds every other, and 4 in RPBE), though two of those were only a Cu precursor's own decomposition. The count stayed at 13 until more of nitrogen's steps were added, which made it 14, but that came after these results had been seen, so the gain is no test. It grew the metal in just 2 of 12 more that had been set aside as poorer tests. It grew a conducting nitride in 2 of 10 that did, and only from 450 °C. Of 28 that gave an oxide, another nitride or nothing, it wrongly grew the conductor in 11 (4 with that crowding), and nothing in 14. With O₂ or O₃ as the only co-reactant, all 12 processes of Co, Cu, Ni and W really gave oxides, but it gave the metal in 7. It was off by a mean 122 K (23% of the absolute temperature; +89 K with its sign) in 11 lowest reported temperatures of growth, most of all on the nitrides, against 79 K for guessing their median. In 11 temperatures of decomposition, many only bounds and none on Cu or Ni, it was off by 264 K (51%; +264 K), or 135 K (26%; +84 K) with graphite, against 66 K. Those figures count as 650 °C the 2 that didn't grow below that, and the 7 that didn't decompose (1 with graphite).", "Against the tabulated enthalpies of 26 whole reactions of 12 precursors (halides, carbonyls and RuO₄), for each molecule of precursor, the mean absolute error was 1.57 eV (47% of the mean size) in rev-vdW-DF2, 1.59 (47%) in r²SCAN+rVV10, 1.94 (57%) in optB88-vdW and 1.76 (52%) in RPBE. Every one was too far uphill in every method, so the methods' spread doesn't show this error. VASP repeated three of them in all but RPBE, and was a further 0.05 to 0.36 eV uphill (2% to 13% of the error). In rev-vdW-DF2, 93 differences between them of over 0.3 eV (5.1 on average) were 15% off, and 95% had the right sign. So rev-vdW-DF2 missed our pass mark (0.5 eV and 15%). For 3 that burn two precursors' ligands, the mean absolute error was 5.53 eV (8.9% of the mean size) in rev-vdW-DF2, 4.46 (7.1%) in r²SCAN+rVV10, 5.67 (9.1%) in optB88-vdW and 4.88 (7.8%) in RPBE. So rev-vdW-DF2 missed our pass mark (the same).", "Against 15 barriers of small molecules on Ru, Rh, Ir and NiAl, derived from measurements (three are those of functionals that match molecular beams, one of them RPBE), the mean absolute error was 0.41 eV (46% of the mean size) in rev-vdW-DF2, 0.50 (55%) in r²SCAN+rVV10, 0.35 (39%) in optB88-vdW and 0.16 (18%) in RPBE. On average rev-vdW-DF2 put the 7 from the gas 0.56 eV (77%) too low, the 5 splittings on the surface 0.29 eV (31%) too low and the 3 recombinations 0.28 eV (22%) too high. In rev-vdW-DF2, 29 differences between them of over 0.2 eV (0.87 on average) were 58% off, and 86% had the right sign. So rev-vdW-DF2 missed our pass mark (0.2 eV and 25%, with differences under 50% off and 85% right in sign). RPBE met it. Trends between faces are barely tested. No measured case had a halogen, a precursor or a large ligand, or was on Mo or a silicide.", "Against 9 binding energies of H, O and small molecules on Ru, Rh and Ir, derived from measurements, the mean absolute error was 0.33 eV (29% of the mean size) in rev-vdW-DF2, 0.49 (43%) in r²SCAN+rVV10, 0.33 (29%) in optB88-vdW and 0.29 (25%) in RPBE. In rev-vdW-DF2, all of them were too strong. RPBE's error is mostly that of NH₃ and two alkanes, which it binds too weakly or not at all. In rev-vdW-DF2, 7 differences between them of over 0.2 eV (0.61 on average) were 25% off, and 100% had the right sign. So rev-vdW-DF2 missed our pass mark (0.2 eV and 25%, with differences under 50% off and 85% right in sign). Trends between faces are barely tested. No measured case had a halogen, a precursor or a large ligand, or was on Mo or a compound."], "this_network": {"fragments": 25, "steps": {"with a saddle": 30, "with no saddle on their lowest proposed path": 1, "dropped, since a fragment of theirs falls apart by itself": 1, "left out for want of a value": 2}, "layers": 6, "left_out": ["SiH4* + Br* → SiH3* + HBr*", "SiBr* + H* → HBr* + Si*"]}, "how_steps_are_given": "Each functional's list is the reaction energy and the barrier (electronic, in eV), and log10 of the rate constant per second at 200, 300 and 400 °C. All are for the bare face, and count from reactants that lie apart, so crowding changes them. A rate is the constant times each reactant's coverage, and a landing's is for one site at its dose's pressure. The bonds and the prefactor are rev-vdW-DF2's, and the prefactor goes with the electronic barrier at 300 °C. The lists of fastest steps rank only scissions, chosen transfers and desorption, and not additions or most other reverse steps, which may be faster.", "cycle": {"simulation": "rev-vdW-DF2's at 650 °C", "outcome": "self-limited growth, off the film's composition", "its last cycle's balance for each Hf atom, to two figures, without traces but with side reactions, which an endless supply of gas can make huge": "1.6 HfBr4(g) + 4.2 SiH4(g) → HfSi2(s) + 0.55 HfBr3(g) + 2.1 SiBr2(g) + 0.13 SiH3Br(g) + 8.2 H2(g) + 0.18 HBr(g)", "route": "One closed route along that cycle's net flows, for one unit of HfSi2. Others run beside it, so its net reaction needn't be the balance.", "net": {"reaction": "HfBr4(g) + 4 SiH4(g) → HfSi2(s) + 2 SiBr2(g) + 8 H2(g)", "electronic energy, and free energy at 200, 300 and 400 °C with each gas at 1 bar, in eV": {"rev-vdW-DF2": [2.95, -0.09, -0.66, -1.25], "r²SCAN+rVV10": [3.85, 0.8, 0.23, -0.35], "optB88-vdW": [3.46, 0.41, -0.16, -0.74], "RPBE": [3.66, 0.61, 0.04, -0.54]}, "agreement": "The functionals disagree on the sign at 300 °C, where they differ by up to 0.89 eV, or 327% of its mean size."}, "doses": [{"dose": "HfBr4", "sum": "HfBr4(g) + 3 Si* → HfSi(s) + 2 SiBr2(g)", "steps": [{"step": "HfBr4(g) → HfBr4*", "rev-vdW-DF2": [-2.81, 0.0, 3.6, 3.5, 3.5], "r²SCAN+rVV10": [-2.97, 0.0, 3.6, 3.5, 3.5], "optB88-vdW": [-2.81, 0.0, 3.6, 3.5, 3.5], "RPBE": [-1.13, 0.0, 3.6, 3.5, 3.5]}, {"step": "HfBr4* → HfBr3* + Br*", "rev-vdW-DF2": [-0.04, 0.38, 8.6, 9.3, 9.8], "r²SCAN+rVV10": [-0.04, 0.45, 7.9, 8.7, 9.3], "optB88-vdW": [-0.05, 0.41, 8.3, 9.1, 9.6], "RPBE": [-0.16, 0.53, 7.0, 8.0, 8.7], "bonds_at_the_saddle": "Hf–Br 3.53 Å", "log10_prefactor": 12.7}, {"step": "HfBr3* → HfBr2* + Br*", "rev-vdW-DF2": [0.52, 0.6, 6.0, 7.1, 7.9], "r²SCAN+rVV10": [0.62, 0.71, 4.9, 6.2, 7.1], "optB88-vdW": [0.5, 0.62, 5.8, 6.9, 7.8], "RPBE": [0.38, 0.65, 5.5, 6.7, 7.6], "bonds_at_the_saddle": "Hf–Br 3.74 Å", "log10_prefactor": 12.4}, {"step": "HfBr2* → HfBr* + Br*", "rev-vdW-DF2": [1.03, 1.07, 1.2, 3.2, 4.6], "r²SCAN+rVV10": [1.19, 1.24, -0.5, 1.7, 3.4], "optB88-vdW": [1.0, 1.08, 1.1, 3.1, 4.5], "RPBE": [0.98, 1.18, 0.1, 2.3, 3.8], "bonds_at_the_saddle": "Hf–Br 3.52 Å", "log10_prefactor": 12.6}, {"step": "HfBr* → Hf* + Br*", "rev-vdW-DF2": [0.97, 0.98, 2.0, 3.8, 5.1], "r²SCAN+rVV10": [1.15, 1.15, 0.3, 2.4, 3.9], "optB88-vdW": [0.94, 0.98, 2.0, 3.8, 5.1], "RPBE": [0.96, 1.07, 1.1, 3.1, 4.5], "bonds_at_the_saddle": "Hf–Br 4.04 Å", "log10_prefactor": 12.4}, {"step": "Hf* → Hf(s)", "reaction_energy_eV": {"rev-vdW-DF2": -1.46, "r²SCAN+rVV10": -1.71, "optB88-vdW": -1.49, "RPBE": -1.51}}, {"step": "1/2 Hf(s) + Si* → 1/2 HfSi2(s)", "times": "2", "reaction_energy_eV": {"rev-vdW-DF2": -0.97, "r²SCAN+rVV10": -1.07, "optB88-vdW": -0.96, "RPBE": -0.96}}, {"step": "HfSi2(s) → HfSi(s) + Si*", "reaction_energy_eV": {"rev-vdW-DF2": 0.21, "r²SCAN+rVV10": 0.19, "optB88-vdW": 0.21, "RPBE": 0.19}}, {"step": "Br* + Si* → SiBr*", "times": "2", "rev-vdW-DF2": [0.42, 0.52, 6.9, 7.8, 8.5], "r²SCAN+rVV10": [0.54, 0.66, 5.4, 6.6, 7.5], "optB88-vdW": [0.4, 0.52, 6.8, 7.8, 8.5], "RPBE": [0.5, 0.64, 5.6, 6.7, 7.6], "bonds_at_the_saddle": "Si–Br 2.85 Å", "log10_prefactor": 12.4}, {"step": "SiBr* + Br* → SiBr2*", "times": "2", "rev-vdW-DF2": [0.21, 0.31, 9.4, 10.0, 10.4], "r²SCAN+rVV10": [0.25, 0.4, 8.5, 9.2, 9.8], "optB88-vdW": [0.27, 0.34, 9.1, 9.7, 10.2], "RPBE": [0.34, 0.44, 8.0, 8.8, 9.4], "bonds_at_the_saddle": "Si–Br 3.16 Å", "log10_prefactor": 12.7}, {"step": "SiBr2* → SiBr2(g)", "times": "2", "rev-vdW-DF2": [2.9, 2.9, -13.1, -7.9, -4.3], "r²SCAN+rVV10": [3.08, 3.08, -15.1, -9.5, -5.7], "optB88-vdW": [2.86, 2.86, -12.8, -7.6, -4.1], "RPBE": [1.86, 1.86, -2.0, 1.2, 3.5], "log10_prefactor": 17.5}]}, {"dose": "SiH4", "sum": "HfSi(s) + 4 SiH4(g) → HfSi2(s) + 8 H2(g) + 3 Si*", "steps": [{"step": "SiH4(g) → SiH4*", "times": "4", "rev-vdW-DF2": [-1.21, 0.0, 5.2, 5.1, 5.1], "r²SCAN+rVV10": [-1.31, 0.0, 5.2, 5.1, 5.1], "optB88-vdW": [-1.14, 0.0, 5.2, 5.1, 5.1], "RPBE": [-0.58, 0.0, 5.2, 5.1, 5.1]}, {"step": "SiH4* → SiH3* + H*", "times": "4", "rev-vdW-DF2": [-0.03, 0.19, 11.7, 11.9, 12.2], "r²SCAN+rVV10": [-0.05, 0.22, 11.4, 11.7, 12.0], "optB88-vdW": [0.04, 0.22, 11.4, 11.8, 12.0], "RPBE": [0.07, 0.23, 11.3, 11.7, 11.9], "bonds_at_the_saddle": "Si–H 1.89 Å", "log10_prefactor": 13.7}, {"step": "SiH3* → SiH2* + H*", "times": "4", "rev-vdW-DF2": [0.03, 0.23, 11.2, 11.6, 11.8], "r²SCAN+rVV10": [0.08, 0.27, 10.9, 11.3, 11.6], "optB88-vdW": [0.03, 0.26, 10.9, 11.3, 11.6], "RPBE": [0.07, 0.25, 11.0, 11.4, 11.6], "bonds_at_the_saddle": "Si–H 1.98 Å", "log10_prefactor": 13.6}, {"step": "SiH2* → SiH* + H*", "times": "4", "rev-vdW-DF2": [0.29, 0.57, 7.9, 8.9, 9.6], "r²SCAN+rVV10": [0.37, 0.62, 7.4, 8.5, 9.2], "optB88-vdW": [0.31, 0.6, 7.6, 8.6, 9.3], "RPBE": [0.38, 0.58, 7.8, 8.8, 9.5], "bonds_at_the_saddle": "Si–H 2.15 Å", "log10_prefactor": 13.9}, {"step": "SiH* → Si* + H*", "times": "4", "rev-vdW-DF2": [-0.11, 0.29, 10.8, 11.2, 11.5], "r²SCAN+rVV10": [-0.16, 0.29, 10.7, 11.1, 11.5], "optB88-vdW": [-0.02, 0.39, 9.7, 10.3, 10.8], "RPBE": [-0.07, 0.35, 10.1, 10.7, 11.1], "bonds_at_the_saddle": "Si–H 1.92 Å", "log10_prefactor": 13.7}, {"step": "HfSi(s) + Si* → HfSi2(s)", "reaction_energy_eV": {"rev-vdW-DF2": -0.21, "r²SCAN+rVV10": -0.19, "optB88-vdW": -0.21, "RPBE": -0.19}}, {"step": "2 H* → H2*", "times": "8", "rev-vdW-DF2": [0.09, 0.67, 6.5, 7.7, 8.6], "r²SCAN+rVV10": [0.1, 0.71, 6.1, 7.4, 8.3], "optB88-vdW": [0.05, 0.66, 6.6, 7.8, 8.6], "RPBE": [-0.03, 0.62, 7.1, 8.2, 9.0], "bonds_at_the_saddle": "H–H 1.29 Å", "log10_prefactor": 13.6}, {"step": "H2* → H2(g)", "times": "8", "rev-vdW-DF2": [0.38, 0.38, 11.0, 11.6, 11.9], "r²SCAN+rVV10": [0.44, 0.44, 10.4, 11.1, 11.5], "optB88-vdW": [0.37, 0.37, 11.2, 11.7, 12.1], "RPBE": [0.18, 0.18, 13.0, 13.1, 13.1], "log10_prefactor": 14.9}]}]}, "competing_reactions": {"fastest_steps_of_each_reactant_and_ligand": {"HfBr4*": [{"step": "HfBr4* → HfBr3* + Br*", "values": "as above"}, {"step": "HfBr4* + Si* → HfBr3* + SiBr*", "rev-vdW-DF2": [0.38, 1.0, 2.7], "r²SCAN+rVV10": [0.49, 1.42, -2.7, 0.0, 1.8], "optB88-vdW": [0.35, 1.33, -1.7, 0.8, 2.5], "RPBE": [0.34, 1.34, -1.8, 0.7, 2.4], "bonds_at_the_saddle": "Hf–Br 3.77 Å, Br–Si 2.33 Å", "log10_prefactor": 12.5}, {"step": "HfBr4* + SiH3* → HfBr3* + SiH3Br*", "rev-vdW-DF2": [0.3, -1.8, 0.8, 2.7], "r²SCAN+rVV10": [0.33, 1.44, -2.3, 0.4, 2.3], "optB88-vdW": [0.34, 1.35, 3.0], "RPBE": [0.27, 1.27, -0.5, 1.9, 3.6], "bonds_at_the_saddle": "Hf–Br 5.23 Å, Br–Si 2.42 Å", "log10_prefactor": 13.1}, {"step": "HfBr4* → HfBr4(g)", "rev-vdW-DF2": [2.81, 2.81, -11.3, -6.2, -2.8], "r²SCAN+rVV10": [2.97, 2.97, -13.0, -7.7, -4.0], "optB88-vdW": [2.81, 2.81, -11.3, -6.3, -2.8], "RPBE": [1.13, 1.13, 6.6, 8.5, 9.8], "log10_prefactor": 18.4}], "SiH4*": [{"step": "SiH4* → SiH3* + H*", "values": "as above"}, {"step": "SiH4* → SiH4(g)", "rev-vdW-DF2": [1.21, 1.21, 3.8, 5.9, 7.4], "r²SCAN+rVV10": [1.31, 1.31, 2.8, 5.1, 6.7], "optB88-vdW": [1.14, 1.14, 4.6, 6.6, 8.0], "RPBE": [0.58, 0.58, 10.5, 11.5, 12.1], "log10_prefactor": 16.6}]}, "the_precursor_alone": {"about": "One dose and purge of the precursor on the clean face at 400 °C, in rev-vdW-DF2's simulation.", "left_on_each_nm2": {"Si*": 0.06}, "one_of_its_routes": "HfBr4(g) → HfBr3* + Br*", "steps": [{"step": "HfBr4(g) → HfBr4*", "values": "as above"}, {"step": "HfBr4* → HfBr3* + Br*", "values": "as above"}]}, "by_thermodynamics": {"about": "Each reactant's most favourable overall reaction by itself or with the film, whatever its rate, among the calculated solids and this network's gases, by rev-vdW-DF2's free energy at 300 °C.", "HfBr4": "none", "SiH4": {"reaction": "HfSi(s) + SiH4(g) → HfSi2(s) + 2 H2(g)", "electronic energy, and free energy at 200, 300 and 400 °C with each gas at 1 bar, in eV": {"rev-vdW-DF2": [-0.3, -0.83, -0.92, -1.03], "r²SCAN+rVV10": [-0.18, -0.71, -0.81, -0.91], "optB88-vdW": [-0.16, -0.69, -0.79, -0.89], "RPBE": [-0.02, -0.55, -0.64, -0.74]}, "agreement": "The functionals agree on the sign at 300 °C, where they differ by up to 0.28 eV, or 35% of its mean size."}}, "decomposition_in_the_gas": {"method": "Single points in Gaussian bases in our DFT code, on PBE0-D3(BJ) structures, for the single steps that a search with the learned potential OrbMol-v2 found likeliest. Saddles have transition-state theory's rates, and bonds that break without one a ceiling, from rejoining at every collision. The rates are for 10 Pa of the vapour in 100 Pa of N2, and are forward ones alone, so less is lost where the products rejoin. Surfaces, chains and routes of several steps aren't counted, and can be far faster. Against 5 measured rates of silanes' and aluminium alkyls' eliminations at high pressure, the rates were off by a mean factor of 18.1 in ωB97M-V, 19.8 in PBE0-D3(BJ) and 86.0 in r²SCAN-D4. As free-energy barriers, in ωB97M-V, 8 differences between them of over 0.2 eV (0.68 on average) were 29% off, and 100% had the right sign. So ωB97M-V missed our pass mark (tenfold, with differences under 50% off and 85% right in sign). No transition metal's rate was checked, nor the slowing at low pressure. These rates aren't in the simulation.", "HfBr4": {"fastest_at_400_°C": "HfBr4 → HfBr3 + Br", "log10 of a ceiling on the calculated channels' forward rate per second at 200, 300 and 400 °C": {"ωB97M-V": [-29.3, -21.4, -16.1], "PBE0-D3(BJ)": [-30.2, -22.1, -16.7], "r²SCAN-D4": [-30.7, -22.6, -17.0], "ωB97M(2)": [-30.9, -22.7, -17.1], "CCSD(T)": [-30.8, -22.6, -17.1]}}, "SiH4": {"fastest_at_400_°C": "SiH4 → SiH2 + H2", "doubts": ["This molecule is one of the check's. At 837 °C and high pressure, ωB97M-V's rate for single molecules is 7.4 times too slow."], "log10 of the calculated channels' forward rate per second at 200, 300 and 400 °C": {"ωB97M-V": [-13.9, -9.4, -6.3], "PBE0-D3(BJ)": [-14.8, -10.2, -6.9], "r²SCAN-D4": [-15.2, -10.5, -7.2], "ωB97M(2)": [-14.9, -10.2, -7.0], "CCSD(T)": [-14.4, -9.8, -6.7]}}}}, "simulated_growth": {"about": "Simulated every 25 °C. Growth is the metal's atoms a nm² in the last cycle, and counts from 0.15. It's unlimited, as in chemical vapour deposition, if it's over 30 or if a dose of the precursor by itself still deposits over a quarter as much after 200 to 1,900 s of it, on the shared steps, which lack any traps or routes that this cycle's add. That deposit may then still be changing, by tenfold or more. What one reactant deposits otherwise is named at about that share, and etching is a net loss of the metal. Such rates assume an endless supply of gas. Self-limited growth needn't be saturated, since the cycle may clear the residues that stop a reactant by itself. A window is where growth is self-limited, the metal's share of the deposit is within 9 at.% of the film's, the precursor doesn't go on depositing with its residues, and no foreign solid is named. One is named only if it's favoured at the end of every dose (in unlimited growth, of the precursor's), among the elements and the incomplete set of compounds, nearly all binary, that were calculated. The face also has to hold over one atom a nm² of each of its foreign elements, even if only in whole ligands, so a solid may be favoured within a window too. Of several, the one that gains most for each of its atoms is named, though another may be more stable. Where the cycles swing, and no solid passes that test in all of them, one that passes it in over half of them is named. All four functionals put every checked deposition from a halide, a carbonyl or RuO4 too far uphill, by about half of its enthalpy's mean size, so a lack of growth, or etching, may be false even where they agree.", "rev-vdW-DF2": {"outcomes": {"50 to 625 °C": "no growth of HfSi", "650 °C": "self-limited growth, off the film's composition"}, "°C": [100, 150, 200, 250, 300, 350, 400], "Hf in a cycle": [0, 0, 0, 0, 0, 0, 0], "Si in a cycle": [0, 0, 0, 0, 0, 0, 0], "Hf from the precursor alone": [0, 0, 0, 0, 0, 0, 0], "at_400_°C_where_the_cycles_give_no_growth": {"left_on_each_nm2": {"Si*": 15, "Br*": 1.2, "HfBr3*": 1.2}, "most_limiting_step": "HfBr* → Hf* + Br*, in the dose and purge of SiH4. Its barrier on the bare face is 0.98 eV. Made ten times faster both ways, it raises the growth a few cycles later from 0.00013 to 0.0013, the most of 12 tried that pile up no residue. Over the last 20 of 200 more cycles the mean growth is 0.00083 with that haste, and 0.00013 without. It makes a bare adatom, which real growth may not need."}}, "r²SCAN+rVV10": {"outcomes": {"50 to 650 °C": "no growth of HfSi"}, "°C": [100, 150, 200, 250, 300, 350, 400], "Hf in a cycle": [0, 0, 0, 0, 0, 0, 0], "Si in a cycle": [0, 0, 0, 0, 0, 0, 0], "Hf from the precursor alone": [0, 0, 0, 0, 0, 0, 0], "at_400_°C_where_the_cycles_give_no_growth": {"left_on_each_nm2": {"Si*": 15, "HfBr4*": 0.088}, "most_limiting_step": "The face is still slowly filling with Br, of which the doses remove less than they bring."}}, "optB88-vdW": {"outcomes": {"50 to 625 °C": "no growth of HfSi", "650 °C": "self-limited growth, off the film's composition"}, "°C": [100, 150, 200, 250, 300, 350, 400], "Hf in a cycle": [0, 0, 0, 0, 0, 0, 0], "Si in a cycle": [0, 0, 0, 0, 0, 0, 0], "Hf from the precursor alone": [0, 0, 0, 0, 0, 0, 0], "at_400_°C_where_the_cycles_give_no_growth": {"left_on_each_nm2": {"Si*": 15, "HfBr3*": 1.2, "Br*": 1.2}, "most_limiting_step": "HfBr* → Hf* + Br*, in the dose and purge of SiH4. Its barrier on the bare face is 0.98 eV. Made ten times faster both ways, it raises the growth a few cycles later from 0.00026 to 0.0024, the most of 11 tried that pile up no residue. Over the last 20 of 200 more cycles the mean growth is 0.0015 with that haste, and 0.00025 without. It makes a bare adatom, which real growth may not need."}}, "RPBE": {"outcomes": {"50 to 650 °C": "no growth of HfSi"}, "°C": [100, 150, 200, 250, 300, 350, 400], "Hf in a cycle": [0, 0, 0, 0, 0, 0, 0], "Si in a cycle": [0, 0, 0, 0, 0, 0, 0], "Hf from the precursor alone": [0, 0, 0, 0, 0, 0, 0], "where_the_layer_swings_from_cycle_to_cycle_so_that_the_last_ones'_mean_is_given": "525 °C", "at_400_°C_where_the_cycles_give_no_growth": {"left_on_each_nm2": {"Si*": 15, "Br*": 0.91}, "most_limiting_step": "The face is still slowly filling with Br, of which the doses remove less than they bring."}}, "rev-vdW-DF2, if every adsorbate crowds every other": {"50 to 650 °C": "no growth of HfSi"}, "rev-vdW-DF2, if a metal atom can join or leave the film with one halogen, as at a kink": {"50 to 525 °C": "no growth of HfSi", "550 to 650 °C": "self-limited growth, off the film's composition"}}, "one_simulated_cycle": {"about": "Cycle 100 of rev-vdW-DF2's simulation at 650 °C, on each nm². Only the largest amounts are given.", "doses": [{"dose": "HfBr4", "gases_given_off_less_taken_up": {"SiBr2(g)": 0.37, "HfBr4(g)": -0.27, "HfBr3(g)": 0.096}, "left_after_its_purge": {"Si*": 15, "Br*": 1.6}, "change_in_solids": {"HfSi(s)": 0.52, "HfSi2(s)": -0.43}}, {"dose": "SiH4", "gases_given_off_less_taken_up": {"SiH4(g)": -0.74, "HBr(g)": 0.032, "SiH3Br(g)": 0.023}, "left_after_its_purge": {"Si*": 15, "Br*": 1.6}, "change_in_solids": {"HfSi2(s)": 0.6, "HfSi(s)": -0.52}}]}, "simulated_window_up_to_400_°C": {"rev-vdW-DF2": "none", "r²SCAN+rVV10": "none", "optB88-vdW": "none", "RPBE": "none", "agreement": "No functional has one.", "rev-vdW-DF2, if every adsorbate crowds every other": "none", "rev-vdW-DF2, if the steps whose tops weren't found have no barrier": "none", "rev-vdW-DF2, if a metal atom can join or leave the film with one halogen, as at a kink": "none"}}